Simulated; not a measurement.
{"formula": "Zr2Se", "space_group": "P4/nmm", "property": "band gap", "method": {"name": "HSE06, without phonons or spin–orbit coupling", "program": "dft", "known_error": "In our tests HSE06 left no gap in two magnets that are measured to have one of about 1 eV or more."}, "notes": ["The calculation keeps the crystal's symmetry, so it could miss a gap that needs orbitals or charges to order, or atoms to pair.", "The remaining notes are on the crystal's structure and ground state.", "r²SCAN can give a metal moments that are too large, or that the real one lacks, and can choose the wrong order."], "caution": "The crystal's structure or ground state is in some doubt; see the notes after the results.", "structure": {"origin_choice": 2, "cell": {"a": 3.73, "c": 9.319}, "sites": [["Zr", "2c", 0.25, 0.25, 0.0753], ["Zr", "2c", 0.25, 0.25, 0.714], ["Se", "2c", 0.25, 0.25, 0.3774]], "relaxed_in": "r²SCAN", "starting_structure": "a calculated one from the Alexandria database"}, "values": {"band_gap_eV": 0.0, "sizes_of_the_largest_moments_within_atomic_spheres_μB": {"Zr": 0.32}}, "ground_state": {"method": "r²SCAN", "program": "dft", "energy_above_hull_meV_per_atom": 72, "band_gap_eV": 0.0, "magnetic_order": "ferromagnetic", "kind_of_order_is_decided_in_this_method": false}, "notes_on_the_results": {"notes": ["Neither spin has a gap at the Fermi level in HSE06.", "The remaining notes are on the crystal's structure and ground state.", "The crystal lies 72 meV per atom above another structure of this formula, a measured one (COD 2107069) in space group Pnnm.", "The magnetic order is undecided, since the lowest states are too close to rank with confidence."]}, "run_times": {"this_property": ["HSE06 single point with band energies (6 atoms, 147 k-points, bands at 9 k-points, spin-polarised): 45 s on 16 vCPUs (Intel Xeon)."]}}